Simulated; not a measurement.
{"property": "migration barrier of a dopant or an impurity", "host": "WS2", "host_structure": "bulk 2H", "guest": "Zn", "defect": "interstitial Zn", "charge": 2, "unpaired_electrons": 0, "choice_of_charge": "A rough first look in r²SCAN tried the charges +2 and 0. This one was taken as the lowest of those over part of the gap. It needn't be the stable one at a given Fermi level.", "definition": "The highest point of the lowest path that was found on which the guest can travel without end in at least one direction, counted from the defect's lowest form (a form is a relaxed local minimum), at a fixed charge and spin. As for diffusion in equilibrium, the path needn't pass through that form, though a guest that starts there has to get out of it first. The guest may take a host atom's site while that atom stays beside it (within 3.3 Å for the lowest form, unless the path has a lower one, and about 4.7 Å on the way, or 0.3 Å more in the larger cell). It leaves out the energy to form the defect, and any trapping at others.", "method": "Plane-wave PAW DFT in our DFT code, on the host's measured lattice (Schutte et al., 1987, doi:10.1016/0022-4596(87)90057-0), with the supercell fixed and all atoms free, but for one far atom in each layer, whose two coordinates along the layer were fixed to keep the layers in register. Forms were relaxed from many starts and joined by climbing-image elastic bands, in r²SCAN at 420 eV, in 72 sites with one mean-value k-point. The search then went on from its low forms and hops in 192 sites with one mean-value k-point. In all it took 60 relaxations and 20 bands in r²SCAN. r²SCAN's barrier is from single points on the deciding structures, at 520 eV with 2×2×2 k-points. HSE06's adds to each of those the change from r²SCAN to HSE06 in the 72-site cell, where both relaxed the forms and the bands. HSE06 had no search of its own. The barrier has no spin polarisation. Single points at 420 eV, with the searches' k-points, then tested the lowest form and the highest saddle against r²SCAN's triplet and, if that lay under 2.5 eV above, against a start with opposite spins. Warnings about magnetism can come from those. A charged cell has a uniform background, and no correction, which would nearly cancel in a barrier. There is no zero-point, thermal, spin–orbit or added dispersion term.", "known_errors": "Against measured barriers of interstitials, r²SCAN missed 13 in covalent semiconductors, mostly silicon, by 0.11 eV on average (at worst 0.75 too low); 5 of H, Li and He in TiO₂, SnO₂ and In₂O₃ by 0.42 eV on average (at worst 1.15 too low); and 10 loosely measured ones, most in nitrides, by 0.43 eV on average (at worst 1.15 too low). HSE06 did about as well. None was of a halogen or in HfO₂, ZrO₂ or Al₂O₃, and a measured barrier can include trapping or be along a harder direction. The search can miss a lower form or path. A second one, with other random starts and twice the effort, moved 3 of 97 barriers by over 0.1 eV. VASP, on the same structures, came within 0.02 eV of 18 r²SCAN barriers of closed-shell defects in hosts with a gap, on average, and 0.11 at worst.", "migration_barrier_eV": {"r2SCAN": 0.54, "HSE06": 0.5}, "r2SCAN_barrier_is_for_travel": "within the (0 0 1) plane", "directions": {"about": "These are r²SCAN's as relaxed, and those by extent count from form A. Directions and planes are in the conventional cell, and stand for their equivalents, which together may span more dimensions than one path does. All but the lowest had a lighter search, and so are upper bounds.", "r2SCAN_barriers_by_extent_of_travel_eV": {"within the (0 0 1) plane": 0.54}}, "path": {"about": "Structures and energies here are r²SCAN's as relaxed, before the final single points, and energies count from form A. A letter stands for all of a form's copies by symmetry, and a hop may be taken either way. Up to five of the lowest forms are listed, with those on the path. Other atoms than those named may lie well off their sites.", "forms": {"A": {"r2SCAN_energy_eV": 0.0, "is": "Zn between the sites. Nearest to the guest are 6 S at 2.42 Å."}, "B": {"r2SCAN_energy_eV": 0.28, "is": "Zn between the sites. Nearest to the guest are 4 S at 2.14 to 2.28 Å."}}, "hops": [{"hop": 1, "between": ["A", "B"], "largest_moves": "Zn by 1.9 Å", "r2SCAN_energies_along_it_eV": [0.0, 0.23, 0.54, 0.38, 0.28], "is_the_highest": true}], "a_sequence_of_hops_that_repeats": [1, 1], "at_the_highest_saddle": "Nearest to the guest are 3 S at 2.14 to 2.21 Å."}, "r2SCAN_as_relaxed_by_sites_in_the_supercell_eV": {"72": 0.56, "192": 0.54, "72, for the larger cell's form and saddle": 0.56}, "structures": {"about": "The cells are the host's measured ones. The atoms are those within 4.5 Å of the guest, in Å from it, as r²SCAN relaxed them. The saddle needn't lie beside the lowest form.", "space_group": "P6_3/mmc (194)", "conventional_cell_ang": [[3.153, 0.0, 0.0], [-1.577, 2.731, 0.0], [0.0, 0.0, 12.323]], "supercell_ang": [[12.612, 0.0, 0.0], [-6.306, 10.922, 0.0], [0.0, 0.0, 24.646]], "lowest_form": ["Zn 0.00 0.00 0.00", "S -1.57 -0.91 1.60", "S -1.57 0.91 -1.60", "S 0.00 1.82 1.60", "S 1.58 0.91 -1.60", "S 0.00 -1.82 -1.60", "S 1.58 -0.91 1.60", "W -1.59 0.92 3.16", "W 0.00 -1.83 3.16", "W -1.59 -0.92 -3.16", "W 1.59 0.92 3.16", "W 0.00 1.83 -3.16", "W 1.59 -0.92 -3.16", "S -3.15 -1.82 -1.56", "S -3.15 1.82 1.56", "S 3.15 1.82 1.56", "S 0.00 -3.64 1.56", "S 0.00 3.64 -1.56", "S 3.15 -1.82 -1.56"], "highest_saddle": ["Zn 0.00 0.00 0.00", "S -0.69 0.40 1.98", "S -0.63 -1.56 -1.44", "S 1.03 1.32 -1.44", "S -2.20 1.27 -1.37", "W -0.63 0.36 -2.97", "S 0.89 -2.32 1.80", "S 2.46 0.39 1.80", "S 2.52 -1.45 -1.39", "S -2.24 -2.33 1.80", "S 0.90 3.11 1.80", "W -0.68 -1.47 3.42", "W 0.94 1.32 3.42", "W 0.97 -2.39 -2.98", "W 2.55 0.35 -2.98", "S -3.83 0.39 1.79", "S -2.25 3.12 1.79", "S -3.80 -1.46 -1.37", "S -0.63 4.02 -1.37", "W -2.30 1.33 3.40", "W -2.25 -2.38 -2.96", "W 2.48 -1.43 3.36", "W 0.94 3.14 -2.96"]}, "warnings_in_any_run_including_those_set_aside": {"cutoff_below_recommended": "The cutoff of 420 eV is below the recommended 500 eV.", "neb_end_point": "The first end point has a residual force of 0.0532 eV/Å, so the barrier from this end point is underestimated.", "lost_moment": "An atom or the cell lost its initial magnetic moment."}, "run_times": ["a first look at one charge, with several r²SCAN relaxations side by side, in our DFT code (73 atoms): 208 s on 16 vCPUs (AMD EPYC).", "a stretch of the search, which is many r²SCAN relaxations and elastic bands, in our DFT code, 2 runs (73 to 193 atoms): 2,143 to 2,291 s each on 16 vCPUs (AMD EPYC).", "r²SCAN single point, in our DFT code, 2 runs (73 atoms): 19 to 22 s each on 16 vCPUs (AMD EPYC).", "r²SCAN single point, at the higher cutoff and on the finer mesh, in our DFT code, 2 runs (193 atoms): 185 to 259 s each on 16 vCPUs (AMD EPYC, Intel Xeon).", "relaxations in r²SCAN and then in HSE06, in our DFT code (73 atoms): 74 s on 16 vCPUs (AMD EPYC).", "elastic bands in r²SCAN and then in HSE06, with their ends' relaxations, in our DFT code (73 atoms): 351 s on 16 vCPUs (Intel Xeon).", "HSE06 single point, in our DFT code (73 atoms): 68 s on 16 vCPUs (AMD EPYC).", "r²SCAN single points that test a closed shell against spin-polarised states, in our DFT code (193 atoms): 432 s on 16 vCPUs (AMD EPYC).", "r²SCAN and HSE06 single points that test a closed shell against spin-polarised states, in our DFT code, 2 runs (73 atoms): 391 to 428 s each on 16 vCPUs (AMD EPYC)."]}